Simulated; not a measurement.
{"formula": "Ca3Ge2As4", "space_group": "P2_1/c", "property": "surface energy and band edges", "of": {"face": "(1 0 -1)", "termination": "Ge, with Ge at 0.46 Å and CaAs2 at 0.62 Å beneath it as cut"}, "method": {"name": "r²SCAN on a slab, with HSE06 for the band edges that are marked so", "program": "dft", "known_error": "In our tests on ten faces, ionisation energies were on average 0.4 eV off in HSE06 and 0.8 in r²SCAN, and up to 1.1 and 1.7 too low (MgO), and seven faces' affinities 0.3 and 0.4 eV off on average, and up to 0.9 and 1.2; the surface energy is untested."}, "notes": ["The cut breaks 8.2 Ca–As (3.00 to 3.10 Å) and 2.7 Ge–As (2.46 to 2.48 Å) bonds per nm², for the two new faces together.", "The slab is bare and stoichiometric. A learned potential (PET-OMat) chose its cut and starting positions, from which r²SCAN relaxed it, with its middle held. A reconstruction may have been missed."], "values": {"surface_energy_J_per_m2": 0.54, "ionisation_energy_eV": 4.23, "electron_affinity_eV": 3.31, "ionisation_energy_hse06_eV": 4.38, "electron_affinity_hse06_eV": 3.16, "gap_at_face_eV": 0.92, "tensile_surface_stress_averaged_over_directions_N_per_m": 0.6, "outer_atoms_move_out_from_slab_middle_A": {"Ge": -0.64}}, "structure": {"cell": {"a": 7.311, "b": 17.932, "c": 7.271, "beta": 111.66}, "sites": [["Ca", "4e", 0.2176, 0.1833, 0.0127], ["Ca", "4e", 0.2556, 0.0583, 0.5115], ["Ca", "4e", 0.2627, 0.5616, 0.5022], ["Ge", "4e", 0.2096, 0.6271, 0.0311], ["Ge", "4e", 0.3185, 0.7409, 0.9205], ["As", "4e", 0.0027, 0.5595, 0.7453], ["As", "4e", 0.03, 0.6862, 0.2238], ["As", "4e", 0.4857, 0.1954, 0.7684], ["As", "4e", 0.4946, 0.0659, 0.2526]], "relaxed_in": "r²SCAN", "starting_structure": "a measured one from the Crystallography Open Database", "slab": {"atoms": 108, "thickness_A": 18.1, "surface_cell": {"a": 8.19, "b": 17.93, "gamma": 90.0}}}, "ground_state": {"method": "r²SCAN", "program": "dft", "energy_above_hull_meV_per_atom": 0, "magnetic_order": "none"}, "notes_on_the_results": {"notes": ["The remaining notes are on the crystal's structure and ground state.", "At its size, the gap in r²SCAN is typically 20 to 40% too narrow, by our tests, and can be under half the real one."]}, "run_times": {"this_property": ["The learned potential PET-OMat, first guess at the structure, which DFT may not use (36 atoms): 15 s on 4 vCPUs (AMD EPYC).", "The learned potential PET-OMat, screening and relaxations of candidate slabs, 4 runs: from 78 s (at most 128 atoms, 1 face) to 6.8 min (at most 128 atoms, 13 faces) on 16 vCPUs (AMD EPYC), summing to 12 min.", "r²SCAN relaxation in a fixed cell, 6 runs (cell with vacuum): from 37 s (36 atoms, 16 k-points, 4 steps) to 4.0 min (108 atoms, 8 k-points, 5 steps) on 16 vCPUs (AMD EPYC), summing to 12 min.", "r²SCAN single point, 12 runs: from 13 s (36 atoms, 9 k-points, cell with vacuum) to 2.3 min (108 atoms, 8 k-points, cell with vacuum) on 16 vCPUs (AMD EPYC), summing to 11 min.", "r²SCAN single point with band energies, 5 runs: from 24 s (36 atoms, 20 k-points, bands at 1 k-point) to 8.1 min (108 atoms, 8 k-points, bands at 17 k-points, cell with vacuum) on 16 vCPUs (AMD EPYC), summing to 17 min.", "HSE06 single point with band energies (36 atoms, 10 k-points, bands at 2 k-points): 42 s on 32 vCPUs (AMD EPYC).", "HSE06 single point, 3 runs (cell with vacuum): from 2.0 min (36 atoms, 9 k-points) to 4.8 min (72 atoms, 3 k-points) on 16 vCPUs (AMD EPYC), summing to 9.6 min.", "Together these used 17 vCPU-hours.", "These runs were for 3 cuts of its faces together."]}}